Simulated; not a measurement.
{"formula": "Ca5Ag2Bi", "space_group": "I4/mcm", "property": "orbital make-up of the electronic states", "method": {"name": "r²SCAN, with Löwdin's projections of the states", "program": "our DFT code", "known_error": "In our tests on 61 crystals, our DFT code and VASP agreed within 0.05 eV on a centre and 1 point on a share nine times in ten, but another choice of orbitals often changes a share by 10 to 60% of itself, and typically moves a centre by 0.1 eV, or by 0.3 for an early metal's d and 0.7 for a metal's p."}, "notes": ["Our DFT code projects the states on free atoms' orbitals, made orthogonal by Löwdin's method, and our own script averages over energy, so counts and shares are approximate.", "A shell's centre is the mean energy of the middle 80% of its filled states, over all its element's atoms, and its marks are the means around their 10% and 90% points. Its count includes its share of the bonds, so a formally empty shell has one too.", "Energies are from the Fermi level, and states are counted down to −12 eV, or −17 for Bi 6s and Bi 6p. A shell may have gaps between its marks, so its centre is a mean and needn't be a level. Weight in a distant band can pull a mark far out, and the centre too.", "Densities of states are of both spins, and are converged to about 5%, except beside narrow peaks and in dips. Those at the Fermi level are averaged over about 0.1 eV, so beside a steep edge they take in its tail.", "The rest of the states lies in shells that aren't named, such as most elements' outer s, or in no orbital, as between the atoms. Most metals' empty p shells aren't projected on, so their neighbours' counts and shares take in part of that weight.", "The empty d shell of Ca is projected on for the shares, and not for the counts.", "The d shell of Ca is wide enough to take in part of the neighbours' states, so its weight at the Fermi level can be too high.", "These states are calculated without spin–orbit coupling, which would split Bi 6p."], "caution": "The crystal's structure or ground state is in some doubt; see the notes after the results.", "structure": {"cell": {"a": 8.08, "c": 14.941}, "sites": [["Ca", "4c", 0, 0, 0], ["Ca", "16l", 0.1685, 0.6685, 0.1412], ["Ag", "8h", 0.377, 0.877, 0], ["Bi", "4a", 0, 0, 0.25]], "relaxed_in": "r²SCAN", "starting_structure": "a calculated one, made by putting other elements into a structure from the Materials Project or the Crystallography Open Database and relaxing it with the learned potential PET-OMat"}, "values": {"filled_shells": {"Ag 4d": {"electrons_per_atom": 9.9, "centre_eV": -5.19, "lower_mark_eV": -5.7, "upper_mark_eV": -4.8}, "Bi 6s": {"electrons_per_atom": 1.9, "centre_eV": -11.13, "lower_mark_eV": -11.2, "upper_mark_eV": -9.2}, "Bi 6p": {"electrons_per_atom": 4.9, "centre_eV": -2.65, "lower_mark_eV": -3.5, "upper_mark_eV": -1.3}}, "states_at_the_fermi_level_per_eV_per_atom": 0.5, "mean_states_per_eV_per_atom_in_ranges_from_the_fermi_level": {"−1.5 to 0 eV": 0.41, "−0.3 to 0 eV": 0.37, "0 to 0.3 eV": 0.82, "0 to 1.5 eV": 0.9}, "shares_at_the_fermi_level_percent": {"Ca 3d": 58, "Bi 6p": 3, "Ag 4d": 1, "the rest": 38}, "states_at_the_fermi_level_per_eV_per_atom_of_its_element": {"Ca 3d": 0.46, "Ag 4d": 0.022, "Bi 6s": 0.009, "Bi 6p": 0.13}}, "ground_state": {"method": "r²SCAN", "program": "our DFT code", "energy_above_hull_meV_per_atom": 25, "magnetic_order": "ferromagnetic"}, "notes_on_the_results": {"notes": ["Within 1.5 eV of the Fermi level the density of states, per eV and atom and averaged over about 0.1 eV, is highest (1.34) at the upper end of that range. Within 1.5 eV of the Fermi level it is lowest (0.062) at the lower end of that range.", "The remaining notes are on the crystal's structure and ground state.", "DFT often gives a metal weak moments that the real one lacks, so this one's may not be real."]}, "run_times": {"this_property": ["Our DFT code, r²SCAN single point with density of states, 2 runs (16 atoms, 5×5×5 k-mesh, 10×10×10 k-mesh for the density of states, spin-polarised): 80 to 97 s each on 16 vCPUs (AMD EPYC).", "Of these, the runs added for the analysis of the shells (methods run: r²SCAN) used 21 vCPU-minutes.", "Of these, the runs added for the analysis of the Fermi level (methods run: r²SCAN) used 26 vCPU-minutes.", "A calculation may also rest on runs that weren't added for it."]}}